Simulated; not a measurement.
{"formula": "ZnSn2As3", "space_group": "Cc", "property": "orbital make-up of the electronic states", "method": {"name": "r²SCAN+rVV10, with Löwdin's projections of the states", "program": "our DFT code", "known_error": "In our tests on 61 crystals, our DFT code and VASP agreed within 0.05 eV on a centre and 1 point on a share nine times in ten, but another choice of orbitals often changes a share by 10 to 60% of itself, and typically moves a centre by 0.1 eV, or by 0.3 for an early metal's d and 0.7 for a metal's p."}, "notes": ["Our DFT code projects the states on free atoms' orbitals, made orthogonal by Löwdin's method, and our own script averages over energy, so counts and shares are approximate.", "A shell's centre is the mean energy of the middle 80% of its filled states, over all its element's atoms, and its marks are the means around their 10% and 90% points. Its count includes its share of the bonds, so a formally empty shell has one too.", "In our tests against measurement (in arXiv:1505.05245 and arXiv:2007.11150), r²SCAN put the d states of Zn and Cd 1.6 to 3.2 eV too high.", "Energies are from the Fermi level, and states are counted down to −17 eV. A shell may have gaps between its marks, so its centre is a mean and needn't be a level. Weight in a distant band can pull a mark far out, and the centre too.", "Densities of states are of both spins, and are converged to about 5%, except beside narrow peaks and in dips. Those at the Fermi level are averaged over about 0.1 eV, so beside a steep edge they take in its tail.", "The rest of the states lies in shells that aren't named, such as most elements' outer s, or in no orbital, as between the atoms. Most metals' empty p shells aren't projected on, so their neighbours' counts and shares take in part of that weight.", "These states are calculated without spin–orbit coupling, which would split Sn 5p."], "structure": {"cell": {"a": 7.171, "b": 12.522, "c": 7.715, "beta": 111.56}, "sites": [["Zn", "4a", 0, 0.0826, 0], ["Sn", "4a", 0.0064, 0.239, 0.5041], ["Sn", "4a", 0.0154, 0.4182, 0.9906], ["As", "4a", 0.3732, 0.0856, 0.1148], ["As", "4a", 0.4024, 0.2553, 0.6309], ["As", "4a", 0.4078, 0.4317, 0.1578]], "relaxed_in": "r²SCAN+rVV10", "starting_structure": "a calculated one from the Alexandria database"}, "values": {"filled_shells": {"Zn 3d": {"electrons_per_atom": 10.0, "centre_eV": -7.96, "lower_mark_eV": -8.3, "upper_mark_eV": -7.6}, "Sn 5s": {"electrons_per_atom": 1.4, "centre_eV": -8.41, "lower_mark_eV": -12.9, "upper_mark_eV": -3.4}, "Sn 5p": {"electrons_per_atom": 2.2, "centre_eV": null, "lower_mark_eV": null, "upper_mark_eV": -2.1}, "As 4s": {"electrons_per_atom": 1.7, "centre_eV": -11.8, "lower_mark_eV": -13.1, "upper_mark_eV": -5.9}, "As 4p": {"electrons_per_atom": 3.8, "centre_eV": -3.9, "lower_mark_eV": -7.6, "upper_mark_eV": -1.9}}, "states_at_the_fermi_level_per_eV_per_atom": 0.34, "mean_states_per_eV_per_atom_in_ranges_from_the_fermi_level": {"−1.5 to 0 eV": 0.12, "−0.3 to 0 eV": 0.33, "0 to 0.3 eV": 0.36, "0 to 1.5 eV": 0.47}, "shares_at_the_fermi_level_percent": {"As 4p": 42, "Sn 5p": 23, "Sn 5s": 20, "As 4s": 8, "the rest": 7}, "states_at_the_fermi_level_per_eV_per_atom_of_its_element": {"Zn 3d": 0.007, "Sn 5s": 0.2, "Sn 5p": 0.23, "As 4s": 0.055, "As 4p": 0.29}}, "ground_state": {"method": "r²SCAN+rVV10", "program": "our DFT code", "energy_above_hull_meV_per_atom": 111, "magnetic_order": "none"}, "notes_on_the_results": {"notes": ["Part of Sn 5p lies far down, among the s bands, which pull its lower mark down to −12.2 eV, and can pull its centre too, which comes out at −5.04 eV, so neither is given as a value.", "Within 1.5 eV of the Fermi level the density of states, per eV and atom and averaged over about 0.1 eV, is highest (0.59) at +0.70 eV. Within 1.5 eV of the Fermi level it is lowest (0.008) at −1.10 eV."]}, "run_times": {"this_property": ["Our DFT code, r²SCAN+rVV10 single point with density of states (12 atoms, 180 k-points, 1,089-point k-mesh for the density of states): 1.9 min on 16 vCPUs (AMD EPYC)."]}}